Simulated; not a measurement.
{"formula": "RaSrF4", "space_group": "I4_1/amd", "property": "electric field gradients and quadrupole couplings", "method": {"name": "r²SCAN", "program": "dft", "known_error": "In our tests on 74 crystals, 83 quadrupole couplings of various elements lay typically 10% from the measured ones, and within 25% four times in five, though small ones can be far off."}, "notes": ["The gradients are for atoms at rest. Vzz is the tensor's principal value of largest size. A coupling is the size of eQVzz/h, for the isotope's tabulated quadrupole moment Q (Stone, IAEA, INDC(NDS)-0833, 2021).", "We haven't compared a gradient at Ra with measurement, so the known error doesn't cover it.", "The values leave out spin–orbit coupling.", "The remaining notes are on the crystal's structure and ground state.", "Nearly all the compounds of Ra from which the hull is built are copies of like elements' compounds, so a missing competing phase is likelier than usual.", "The gap of a halide in r²SCAN is typically 25 to 35% too narrow, by our tests.", "With spin–orbit coupling a gap in r²SCAN is usually too narrow, so it needn't be nearer the real one than the gap without."], "values": {"sites": {"Ra": {"Vzz_1e21_V_per_m2": 11.5, "asymmetry": 0.0}, "Sr": {"Vzz_1e21_V_per_m2": -1.08, "asymmetry": 0.0, "Vzz_axis": "along c", "isotope": "87Sr", "quadrupole_coupling_size_MHz": 7.93, "highest_NQR_line_MHz": 1.32}, "F": {"Vzz_1e21_V_per_m2": 1.0, "asymmetry": 0.27}}}, "structure": {"origin_choice": 2, "cell": {"a": 6.13, "c": 12.035}, "sites": [["Ra", "4a", 0, 0.75, 0.125], ["Sr", "4b", 0, 0.25, 0.375], ["F", "16f", 0.2742, 0, 0]], "relaxed_in": "r²SCAN", "starting_structure": "a guess, made by putting other elements into another crystal's structure, with its cell estimated from like compounds, by learned potentials and a fit to DFT's volumes"}, "ground_state": {"method": "r²SCAN", "program": "dft", "energy_above_hull_meV_per_atom": 28, "magnetic_order": "none"}, "run_times": {"this_property": ["r²SCAN single point with electric field gradients (12 atoms, 200 k-points): 15 s on 4 vCPUs (Intel Xeon)."]}}